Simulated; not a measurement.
{"formula": "Cr4GeSe8", "space_group": "F-43m", "property": "relaxed structure and formation energy", "method": {"name": "r²SCAN", "program": "dft", "known_error": "On magnetic metals in our tests, it missed measured formation enthalpies by 0.08 eV per atom and volumes by 2% on average. Its competing phases and elements may have used one too. Put on one zero, their energies agreed within 0.13 meV per atom in nine of ten, but about one magnetic run in fifty ended in another state."}, "notes": ["A learned potential took the relaxation's first steps, and DFT finished it. No distortion of lower symmetry was looked for, except any that an order of spins or orbitals brings, so the crystal may be unstable against one.", "The hull is built from a list of measured and predicted phases of these elements, in the same method. Most of those were relaxed by a learned potential and then loosely by DFT, which in a few left the potential's cell as it was.", "In our tests the cohesive energies of 22 transition metals missed by 0.4 eV per atom on average, and a compound carries its elements' errors in proportion.", "A label such as Se1 counts that element's sites, in the structure's order.", "Our list of phases has no other structure of this formula, so none was compared.", "r²SCAN can give a metal moments that are too large, or that the real one lacks, and can choose the wrong order."], "caution": "Some of these results are doubtful; see the notes after them.", "values": {"formation_energy_eV_per_atom": -0.7, "energy_above_hull_meV_per_atom": 14, "cohesive_energy_eV_per_atom": 3.63, "band_gap_eV": 0.0, "states_at_fermi_level_per_eV_per_atom": 0.06, "unenhanced_sommerfeld_coefficient_mJ_per_K2_per_mol_of_atoms": 0.13, "density_g_per_cm3": 5.25, "volume_Å3_per_atom": 22.21, "magnetic_order": "antiferromagnetic", "kind_of_order_is_decided_in_this_method": false, "net_moment_μB_per_formula_unit": 0.0, "dimensions_of_bonding": 3, "is_polar": false, "nearest_neighbours_Å": {"Ge–Se": 2.44, "Cr–Se": 2.46}, "neighbours": {"Cr": "6 Se (3 at 2.46 and 3 at 2.62 Å) [CrSe₆ octahedron, angles 82 to 94°]", "Ge": "4 Se at 2.44 Å [GeSe₄ tetrahedron]", "Se1": "1 Ge at 2.44 Å and 3 Cr at 2.62 Å", "Se2": "3 Cr at 2.46 Å"}, "shortest_distances_of_other_pairs_Å": {"Cr–Cr": 3.47}, "lowest_mixture_of_other_formulas": [{"formula": "Cr2Se3", "space_group": "R-3", "share_of_atoms": 0.769, "formation_energy_eV_per_atom": -0.834, "structure_is_from": "the Materials Project"}, {"formula": "GeSe2", "space_group": "P2_1/c", "share_of_atoms": 0.231, "formation_energy_eV_per_atom": -0.317, "structure_is_from": "the Materials Project"}], "energy_above_that_mixture_meV_per_atom": 14}, "structure": {"cell": {"a": 10.492}, "sites": [["Cr", "16e", 0.383, 0.383, 0.383], ["Ge", "4a", 0, 0, 0], ["Se", "16e", 0.134, 0.134, 0.134], ["Se", "16e", 0.6178, 0.6178, 0.6178]], "relaxed_in": "r²SCAN", "before_relaxation": {"source": "a calculated one, made by putting other elements into a structure from the Materials Project or the Crystallography Open Database and relaxing it with the learned potential PET-OMat", "space_group": "F-43m", "cell": {"a": 10.516}, "sites": [["Cr", "16e", 0.3841, 0.3841, 0.3841], ["Ge", "4a", 0, 0, 0], ["Se", "16e", 0.1386, 0.1386, 0.1386], ["Se", "16e", 0.6189, 0.6189, 0.6189]]}}, "notes_on_the_results": {"notes": ["The states at the Fermi level are averaged over about 0.1 eV. Its bands overlap so little that this average may be what gives it most of them, so they and the Sommerfeld coefficient are only rough.", "Through its 6 Se, Cr shares edges with 6 Cr, and corners with 3 Ge. Through its 4 Se, Ge shares corners with 12 Cr.", "The formation energy is relative to antiferromagnetic bcc Cr, diamond Ge and trigonal Se.", "The relaxed crystal is itself among the listed phases, one built by analogy with a form of GeV₄Se₈.", "The magnetic order is undecided, since the lowest states are too close to rank with confidence.", "In its magnetic order, a distortion strains the crystal by up to 0.3%, which is averaged out in the structure that is given.", "Any gap is under 0.05 eV, as the valence and conduction bands touch or nearly do. They are at most 0.01 eV apart.", "Its bands, in r²SCAN, touch or overlap only slightly, and that functional can close a real gap."]}, "run_times": {"relaxation_and_ground_state": ["The learned potential PET-OMat, first guess at the structure, which DFT may not use (13 atoms): 8 s on 4 vCPUs (Intel Xeon).", "r²SCAN single point, 7 runs (13 atoms): from 10 s (5×5×5 k-mesh, light settings) to 48 s (7×7×7 k-mesh, spin-polarised) on 4 vCPUs (AMD EPYC), summing to 3.1 min.", "r²SCAN single point, 8 runs (spin-polarised): from 11 s (26 atoms, 64 k-points, light settings) to 1.8 min (26 atoms, 256 k-points) on 16 vCPUs (AMD EPYC), summing to 5.0 min.", "r²SCAN relaxation, 3 runs (spin-polarised): from 23 s (13 atoms, 5×5×5 k-mesh, 6 steps) to 2.6 min (26 atoms, 256 k-points, 5 steps) on 16 vCPUs (AMD EPYC), summing to 4.1 min.", "r²SCAN single point with band energies, 2 runs (26 atoms, 256 k-points, spin-polarised): 2.2 min (bands at 3 k-points) and 2.7 min (bands at 66 k-points) on 16 vCPUs.", "Together these used 4.0 vCPU-hours."]}}